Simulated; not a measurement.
{"formula": "Ti3Sn", "space_group": "Cmcm", "property": "thermal expansion", "method": {"name": "the quasi-harmonic approximation to first order (Grüneisen's relation), by finite displacements in r²SCAN", "program": "The DFT code for the forces and stresses, with our own scripts for the phonons and their sums", "known_error": "In our test of r²SCAN on 24 metals, mostly elements, the mean coefficient near 300 K was typically 10% from the measured one, and nine in ten were within 27%, while along an axis r²SCAN and PBEsol differed by up to 7 × 10⁻⁶/K in seven metals, and by 17 in a layered one."}, "notes": ["The phonons are frozen waves at 4 special wavevectors, in supercells of up to 32 atoms, with the crystal pulled and pushed by up to 0.8%.", "The modes and the stiffness are kept as at 0 K, so above 300 K a real crystal's coefficient usually rises further than these do.", "The full quasi-harmonic approximation, which lets the crystal soften as it swells, is no surer than the first order. Here the full approximation takes each frequency as a straight line in the strain. In our test on seven cubic crystals, a fifth to a third of its rise over the first-order value came from that simplification.", "The listed modes are at the volume of 0 K, and their Grüneisen parameters are for pressure from all sides. A single mode's is less sure than a group's, above all at a low frequency.", "In a metal the axes are much less sure than their mean.", "Left out are defects, melting and other changes of phase, and any anharmonicity beyond the modes' shift with strain.", "The spins are held in their order of 0 K at every temperature, so the change of volume as that order is lost, as in Invar, is left out too, as is their heat capacity.", "In our test the first-order coefficient in plain r²SCAN was 15% too low for Ti, and 11% for Cu.", "Heat's excitation of an ion's low-lying d or f levels isn't calculated, so where such levels are unequally filled the axes can be far off.", "In our test of r²SCAN on magnetic metals, the mean coefficient was 1% too high for Fe, 18% too high for Co, 19% too low for Ni (against values from memory), and 2.4 times the measured one for Cr, which is near its Néel point.", "A mean coefficient is over the directions, and at one temperature unless a range is named. The bulk moduli are Reuss's bound. Those at 0 and 300 K are the static lattice's at those temperatures' volumes, so they have only the softening that comes from swelling. The modes are grouped by frequency, and their Grüneisen parameters are weighted by heat capacity. Those, the thermal pressures and any compliances are at the volume of 0 K with zero-point motion, and the mean coefficient is the thermal pressure over three times the modulus there.", "Wavevectors q are in the reciprocal axes of the conventional cell.", "The values leave out spin–orbit coupling.", "The remaining notes are on the crystal's structure and ground state.", "r²SCAN can give a metal moments that are too large, or that the real one lacks, and can choose the wrong order."], "caution": "Some of these results are doubtful; see the notes after them.", "values": {"mean_linear_expansion_at_300_K_1e-6_per_K": 10.0, "expansion_by_axis_at_300_K_1e-6_per_K": {"a": 17.7, "b": 1.1, "c": 11.2}, "thermal_pressure_by_axis_at_300_K_MPa_per_K": {"a": 4.3, "b": 2.2, "c": 3.4}, "compliances_at_0_K_per_TPa": {"S11": 5.78, "S22": 7.3, "S33": 6.03, "S12": -1.71, "S13": -1.0, "S23": -2.21}, "mean_linear_expansion_by_temperature_1e-6_per_K": {"100 K": 6.1, "200 K": 9.2, "300 K": 10.0, "400 K": 10.3, "500 K": 10.5, "700 K": 10.7, "1000 K": null, "1300 K": null}, "mean_linear_expansion_from_300_to_1000_K_1e-6_per_K": null, "fully_quasi_harmonic_expansion_at_300_K_1e-6_per_K": 10.5, "electrons_part_of_expansion_1e-6_per_K": 0.1, "mean_gruneisen_parameter_at_300_K": 1.48, "mean_frequency_by_third_of_the_modes_cm-1": {"lowest": 111, "middle": 189, "highest": 233}, "gruneisen_parameter_by_third_of_the_modes": {"lowest": 1.3, "middle": 1.5, "highest": 1.7}, "part_of_mean_expansion_by_third_of_the_modes_1e-6_per_K": {"lowest": 3.0, "middle": 3.4, "highest": 3.6}, "thermal_pressure_at_300_K_MPa_per_K": 3.2, "zero_point_swelling_percent_of_volume": 0.42, "volume_at_300_K_Å3_per_atom": 18.24, "density_at_300_K_g_per_cm3": 5.97, "static_bulk_modulus_GPa": 110, "bulk_modulus_at_0_K_GPa": 108, "bulk_modulus_at_300_K_GPa": 105, "heat_capacity_at_constant_pressure_at_300_K_J_per_K_mol_atoms": 24.2, "specific_heat_at_300_K_J_per_g_K": 0.37, "electrons_part_of_heat_capacity_J_per_K_mol_atoms": 0.6, "calculated_wavevectors": [{"at": "q = (1/4, 1/4, 0)", "percent_of_zone": 25.0, "modes_as_cm-1_and_gruneisen_parameter": [[44, 0.4], [45, 1.1], [84, 1.4], [106, 1.0], [112, 1.2], [117, 1.2], [130, 1.6], [146, 1.4], [169, 1.6], [172, 1.65], [175, 1.46], [179, 1.4], [190, 1.35], [197, 1.59], [211, 1.8], [215, 1.6], [223, 1.6], [224, 1.55], [232, 1.53], [232, 1.74], [234, 1.76], [240, 1.86], [240, 1.69], [250, 1.55]]}, {"at": "q = (1/4, 3/4, 0)", "percent_of_zone": 25.0, "modes_as_cm-1_and_gruneisen_parameter": [[74, 0.9], [85, 1.3], [93, 1.4], [99, 1.1], [108, 1.2], [123, 1.3], [145, 1.6], [146, 1.5], [167, 1.8], [168, 1.6], [173, 1.73], [180, 1.54], [186, 1.39], [205, 1.63], [206, 1.76], [209, 1.51], [214, 1.35], [226, 1.65], [227, 1.55], [231, 1.66], [234, 1.81], [237, 1.63], [239, 1.76], [242, 1.65]]}, {"at": "q = (1/4, 1/4, 1/2)", "percent_of_zone": 25.0, "modes_as_cm-1_and_gruneisen_parameter": [[99, 1.4], [99, 1.4], [104, 1.3], [104, 1.3], [120, 1.1], [120, 1.1], [143, 1.6], [143, 1.6], [171, 1.51], [171, 1.51], [183, 1.32], [183, 1.32], [202, 1.55], [202, 1.55], [209, 1.33], [209, 1.33], [223, 1.53], [223, 1.53], [233, 1.78], [233, 1.78], [235, 1.87], [235, 1.87], [247, 1.76], [247, 1.76]]}, {"at": "q = (1/4, 3/4, 1/2)", "percent_of_zone": 25.0, "modes_as_cm-1_and_gruneisen_parameter": [[104, 1.4], [104, 1.4], [110, 1.4], [110, 1.4], [126, 1.5], [126, 1.5], [138, 1.2], [138, 1.2], [169, 1.3], [169, 1.3], [180, 1.55], [180, 1.55], [199, 1.66], [199, 1.66], [213, 1.59], [213, 1.59], [217, 1.68], [217, 1.68], [225, 1.86], [225, 1.86], [239, 1.77], [239, 1.77], [251, 1.62], [251, 1.62]]}]}, "measured": ["Measured on Ti3Sn (P63/mmc): density 6 g/cm³."], "structure": {"cell": {"a": 5.736, "b": 10.629, "c": 4.739}, "sites": [["Ti", "4c", 0, 0.1826, 0.25], ["Ti", "8g", 0.2365, 0.9283, 0.25], ["Sn", "4c", 0, 0.6667, 0.25]], "relaxed_in": "r²SCAN", "starting_structure": "a calculated one from the Materials Project"}, "ground_state": {"method": "r²SCAN", "program": "dft", "energy_above_hull_meV_per_atom": 5, "magnetic_order": "antiferromagnetic"}, "notes_on_the_results": {"notes": ["The wavevectors were chosen by the learned potential PET-OMat, which gives 5.9 × 10⁻⁶/K for the mean coefficient at 300 K, on a structure that the potential relaxed and DFT didn't. DFT's coefficient is far from that, so how much is missed by sampling so few wavevectors isn't known.", "By 1000 K its length along an axis has changed by over 1.7%, beyond which this first-order theory isn't trusted. At face value, and if the crystal stays solid, its mean coefficients in 10⁻⁶/K are 10.8 at 1000 K, 10.9 at 1300 K and an average of 10.6 from 300 to 1000 K, none of which is counted as a result.", "The Grüneisen parameter of each group of modes may be off by 0.4 or more.", "No mode at these wavevectors has a negative Grüneisen parameter.", "In DFT the crystal has no imaginary mode at the wavevectors that were calculated for these numbers, near the volume that zero-point motion gives it. The electrons are smeared by 0.25 eV, which can hide an instability that comes from states near the Fermi level. The crystal is stable throughout the zone in the learned potential PET-OMat, on a structure that the potential relaxed and DFT didn't.", "A separate calculation of its harmonic spectrum, by frozen waves, found no imaginary mode at its own wavevectors.", "The remaining notes are on the crystal's structure and ground state.", "The crystal lies 5 meV per atom above another structure of this formula, one built by analogy in space group Pm-3n.", "In its magnetic order, a distortion strains the crystal by up to 0.9% and shifts atoms by up to 0.08 Å, which is averaged out in the structure that is given."]}, "run_times": {"this_property": ["The learned potential PET-OMat, relaxation, and quasi-harmonic phonons in supercells (8-atom unit cell): 90 s on 4 vCPUs (Intel Xeon).", "r²SCAN single point, 202 runs (spin-polarised): from 26 s (16 atoms, 320 k-points) to 7.5 min (32 atoms, 48 k-points) on 16 vCPUs, summing to 7.9 h.", "Together these used 127 vCPU-hours."]}}